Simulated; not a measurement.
{"step": "SiH2SiH2* → 2 SiH2*", "face": "ZrSi₂(021)", "about": "Part of a network of reactions for the thermal atomic layer deposition of ZrSi2 on itself. The slab was cut from the crystal at rev-vdW-DF2's lattice (a = 3.698, b = 14.789, c = 3.674 Å), and is 8.9 Å thick, with its lowest 56% of atoms held and Si outermost. In rev-vdW-DF2 it had the lowest surface energy, by only 2.8%, of 36 endings of 9 low-index faces that aren't polar, each in its smallest cell, at chemical potentials midway between those of the film's equilibria with its two neighbouring solids. In rev-vdW-DF2's tests of this slab with Cl, CO and an adatom, a finer k-mesh than the energies' moved an energy of adsorption by up to 0.02 eV (1.3%), a wider cell (where the site was the same) by 0.03 eV (2.3%), and more held layers by 0.10 eV (7.1%), where the percentages are of those energies' mean size. By rev-vdW-DF2's static energies this ending would take up more Si even at the film's Si-poor limit, so a lone fragment here binds to a face that would probably be partly covered.", "method": "Plane-wave PAW DFT in our DFT code. rev-vdW-DF2 made the structures and vibrations, from starts that learned potentials proposed, and r²SCAN+rVV10, optB88-vdW and RPBE are single points on those structures. optB88-vdW is close kin to rev-vdW-DF2, so their agreement shows little, and RPBE has no dispersion, so it binds large fragments too weakly. A star marks what is adsorbed. Each fragment is alone in its cell on a clean face, where a film that grows is crowded and rough. Energies are electronic, with no zero-point energy unless they say so. The slab is Zr18Si36, with its lowest 30 atoms held, in a cell of 0.92 nm² by 25 Å, with a dipole correction. Its k-mesh is 2×2 shifted for structures and 3×3 for energies, which are extrapolated from a Gaussian smearing of 0.2 eV. Each energy had a search for lower electronic states. rev-vdW-DF2's also tested for a magnet, and the other methods have spin only where it found one. Wavenumbers are with the slab held still, so by the reduced mass the stretch of a bond to one of its atoms is too low, by up to about half where that atom is much the lighter. Reactants and products are each at their lowest found, and apart, from runs that aren't among those timed here. Atoms count as bonded within 1.22 times the sum of their covalent radii plus 0.1 Å, and hollows of different stacking aren't told apart.", "search": "The learned potential PET-MAD began 18 scans and 40 guesses with the bonds half made, and refined the lowest, which it also tried at 24 other places. Another learned potential climbed from 32 copies of the lowest tops. DFT tried 3 of the lowest paths, and a lower one may exist. Moves between sites and conformers are taken to be faster than the step. One calculator jumped between all these structures, which is the likely cause of any warning on its trajectory's energy.", "known_errors": ["Against 15 barriers of small molecules on Ru, Rh, Ir and NiAl, derived from measurements (three are those of functionals that match molecular beams, one of them RPBE), the mean absolute error was 0.41 eV (46% of the mean size) in rev-vdW-DF2, 0.50 (55%) in r²SCAN+rVV10, 0.35 (39%) in optB88-vdW and 0.16 (18%) in RPBE. On average rev-vdW-DF2 put the 7 from the gas 0.56 eV (77%) too low, the 5 splittings on the surface 0.29 eV (31%) too low and the 3 recombinations 0.28 eV (22%) too high. In rev-vdW-DF2, 29 differences between them of over 0.2 eV (0.87 on average) were 58% off, and 86% had the right sign. So rev-vdW-DF2 missed our pass mark (0.2 eV and 25%, with differences under 50% off and 85% right in sign). RPBE met it. Trends between faces are barely tested. No measured case had a halogen, a precursor or a large ligand, or was on Mo or a silicide.", "A random 162 steps were searched again on PET-MAD alone, about three times as hard and from another seed. In rev-vdW-DF2 its top was over 0.1 eV lower (about 14% of a typical barrier) in 24, and that much higher in 11. Only 10 of the lower ones were converged saddles that lead to the products, and those were at most 0.5 eV lower.", "As a test of the program alone, VASP made r²SCAN+rVV10 single points on the same structures for 1099 steps of smaller fragments without spin. Its barriers differed from our DFT code's by a mean 0.004 eV (0.6% of their mean size), and by at most 0.03."], "outcome": "The top is a saddle that was converged on DFT's forces, with a negative curvature along its mode. DFT relaxations from its two sides gave the structures before and after it. Those could stop at 0.05 eV/Å, so either may be a shelf and no true minimum.", "top_above_the_reactants_eV": {"rev-vdW-DF2": 1.56, "r²SCAN+rVV10": 1.77, "optB88-vdW": 1.61, "RPBE": 1.46, "range": "0.31 eV, 19% of their mean size (0.21 eV without RPBE)"}, "reaction_energy_eV": {"rev-vdW-DF2": 0.28, "r²SCAN+rVV10": 0.21, "optB88-vdW": 0.37, "RPBE": 0.29, "range": "0.16 eV, 56% of their mean size (0.16 eV without RPBE)", "signs": "agree"}, "rates": {"about": "By transition-state theory, at kT/h over the highest in free energy of the top and the two sides, with no tunnelling, diffusion or count of equivalent paths. Where two fragments meet, a constant is per site, and is to be multiplied by both coverages. The adsorbate's atoms vibrate harmonically on a rigid slab, with imaginary modes and those under 50 cm⁻¹ raised to that, which understates the entropy of what is loosely bound.", "°C": [200, 300, 400], "forward": {"rev-vdW-DF2_zero_point_change_to_the_top_eV": -0.04, "rev-vdW-DF2_prefactor_over_the_top_at_300_°C_per_s": "8.7e+12", "log10_rate_constant_per_s": {"rev-vdW-DF2": [-3.4, -0.5, 1.5], "r²SCAN+rVV10": [-5.6, -2.3, 0.0], "optB88-vdW": [-3.9, -0.9, 1.2], "RPBE": [-2.3, 0.4, 2.3], "range": [3.3, 2.7, 2.3], "range_without_RPBE": [2.2, 1.8, 1.5]}}, "backward": {"rev-vdW-DF2_zero_point_change_to_the_top_eV": -0.01, "rev-vdW-DF2_prefactor_over_the_top_at_300_°C_per_s": "9.1e+12", "log10_rate_constant_per_s": {"rev-vdW-DF2": [-0.6, 1.8, 3.5], "r²SCAN+rVV10": [-3.6, -0.7, 1.4], "optB88-vdW": [-0.2, 2.1, 3.8], "RPBE": [0.7, 2.8, 4.4], "range": [4.3, 3.5, 3.0], "range_without_RPBE": [3.4, 2.8, 2.4]}}}, "in_rev-vdW-DF2": {"apart": {"SiH2SiH2*": "Si to 1 Si and 1 Zr (×2); H to 1 Zr (×2)", "SiH2*": "Si to 2 Si and 2 Zr; H to 1 Zr"}, "along_the_path": {"before": {"eV_against_the_top_on_the_structures_mesh": -0.1, "parting_Si1–Si4_Å": 2.36, "bonded": "Si to 2 Zr; H to 1 Zr; Si to 1 Si"}, "top": {"eV_against_the_top_on_the_structures_mesh": 0.0, "parting_Si1–Si4_Å": 2.44, "bonded": "Si to 2 Si and 2 Zr; H to 1 Zr; Si to 1 Si and 1 Zr"}, "after": {"eV_against_the_top_on_the_structures_mesh": -0.61, "parting_Si1–Si4_Å": 4.02, "bonded": "Si to 3 Si and 2 Zr; H to 1 Zr; Si to 2 Si and 2 Zr"}}, "at_the_top": {"bonds_to_the_slab_Å": {"Si1–Si(s)": [2.76, 2.83], "Si1–Zr(s)": [2.81, 2.82], "H3–Zr(s)": [2.08], "Si4–Si(s)": [2.33], "Si4–Zr(s)": [3.26]}, "own_bonds_Å": {"Si1–H2": 1.5, "Si1–H3": 1.64, "Si1–Si4": 2.44, "Si4–H5": 1.5, "Si4–H6": 1.5}, "bader_charge_e": -0.27, "bader_charges_e": {"Si1": 0.93, "H2": -0.61, "H3": -0.61, "Si4": 1.28, "H5": -0.61, "H6": -0.64}, "work_function_eV": {"clean": 4.95, "with_it": 4.78}, "d_band_centre_of_the_bonded_atoms_when_clean_eV": 1.31, "largest_move_of_a_slab_atom_Å": 0.35, "wavenumbers_cm-1": "91i 114 170 224 246 314 411 467 519 538 595 694 889 1114 1369 2070 2100 2111", "structure_Å": "Si1 0.00 0.00 0.90; H2 0.67 -0.65 2.07; H3 -1.50 -0.65 1.04; Si4 -1.30 1.80 1.91; H5 -1.96 1.02 3.02; H6 -0.95 3.15 2.46; Zr(s) -1.87 -0.89 -1.00; Zr(s) 0.10 2.06 -1.02; Si(s) 2.33 0.57 -0.47; Si(s) 0.37 -2.41 -0.53; Si(s) -2.72 1.78 0.05"}}, "run_times": ["a search for a fragment's poses with the learned potential PET-MAD (60 atoms): 154 s on 16 vCPUs (Intel Xeon).", "a search for a step's saddles with the learned potential PET-MAD (60 atoms): 605 s on 16 vCPUs (AMD EPYC).", "rev-vdW-DF2 search for a saddle and its ends in our DFT code, with the learned potential PET-MAD choosing the steps, 2 runs (60 atoms): 237 to 591 s each on 16 vCPUs (AMD EPYC, Intel Xeon).", "rev-vdW-DF2 relaxation of a slab in our DFT code (54 atoms): 18 s on 16 vCPUs (AMD EPYC).", "rev-vdW-DF2 single point on a slab in our DFT code, with a search for lower electronic states, 3 runs (54 to 60 atoms): 11 to 164 s each on 16 vCPUs (AMD EPYC, Intel Xeon).", "r²SCAN+rVV10 single point on a slab in our DFT code, with a search for lower electronic states, 2 runs (54 to 60 atoms): 105 to 120 s each on 16 vCPUs (Intel Xeon).", "optB88-vdW single point on a slab in our DFT code, with a search for lower electronic states, 2 runs (54 to 60 atoms): 17 to 50 s each on 16 vCPUs (AMD EPYC, Intel Xeon).", "RPBE single point on a slab in our DFT code, with a search for lower electronic states, 2 runs (54 to 60 atoms): 16 to 17 s each on 16 vCPUs (AMD EPYC).", "searches for saddles and their ends with a learned potential, and not DFT (60 atoms): 23 s on one shared H100.", "rev-vdW-DF2 force constants of an adsorbate by finite differences in our DFT code (60 atoms): 200 s on 16 vCPUs (AMD EPYC)."]}